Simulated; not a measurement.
{"formula": "Na2Al(OH)4Cl", "space_group": "P4/nmm", "property": "spin–orbit splittings at the band edges", "method": {"name": "r²SCAN with spin–orbit coupling", "program": "dft", "known_error": "In our tests on 11 semiconductors with no atom heavier than tellurium, r²SCAN's split-off energies were typically 5% under the measured ones (in Carrier and Wei, arXiv:cond-mat/0403409), while its gaps are usually too narrow, and its spin splittings have had only one test against measurement (Sakano et al., arXiv:1205.3005)."}, "notes": ["The bands, and so the gap, were made self-consistent with spin–orbit coupling, with no atom moved.", "The crystal has an inversion, which with time reversal keeps every level twofold, so no band's spins are split.", "The remaining notes are on the crystal's structure and ground state.", "The gap in r²SCAN is typically 20 to 30% too narrow, by our tests."], "structure": {"origin_choice": 2, "cell": {"a": 7.509, "c": 4.999}, "sites": [["Na", "4d", 0, 0, 0], ["Al", "2b", 0.75, 0.25, 0.5], ["O", "8i", 0.25, 0.5641, 0.2836], ["H", "8i", 0.25, 0.0424, 0.3926], ["Cl", "2c", 0.25, 0.25, 0.7355]], "relaxed_in": "r²SCAN", "starting_structure": "a calculated one from the Materials Project"}, "values": {"r²SCAN_gap_without_the_coupling_eV": 5.36, "r²SCAN_gap_with_the_coupling_eV": 5.36, "valence_top_at": "Γ", "conduction_bottom_at": "Γ", "valence_spin_splitting_meV": 0, "valence_spin_splitting_coefficient_α_eV_Å": 0, "conduction_spin_splitting_meV": 0, "conduction_spin_splitting_coefficient_α_eV_Å": 0}, "ground_state": {"method": "r²SCAN", "program": "dft", "energy_above_hull_meV_per_atom": 6, "magnetic_order": "none"}, "notes_on_the_results": {"notes": ["Without the coupling, neither edge is a threefold level that lies clear of the other bands, so no split-off energy is given."]}, "run_times": {"this_property": ["r²SCAN+SOC single point with band energies (24 atoms, 45 k-points, with a search for the band edges over many further k-points): 10 s on 16 vCPUs (AMD EPYC)."]}}